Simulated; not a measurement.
{"formula": "K2TcF6", "space_group": "P4_2/mnm", "property": "refractive index and optical absorption", "method": {"name": "r²SCAN by independent particles, moved to HSE06's gap, without excitons, local fields, phonons or spin–orbit coupling", "program": "dft", "known_error": "We have no test on magnets, and in our tests on 54 other crystals with direct gaps over 1.2 eV, it missed the refractive index measured below the gap by 3% on average."}, "notes": ["In a magnet one shift for all transitions is crude, and those within an ion's own shell, which colour many such crystals, are missing.", "The onsets share the error of HSE06's gap. In our one test on a magnet of a 4d or 5d metal HSE06's gap was about 2 eV wider than the measured one, and in 44 magnetic insulators of 3d metals it missed by 0.7 eV on average.", "The remaining notes are on the crystal's structure and ground state.", "r²SCAN can choose the wrong magnetic order, or give one to a crystal that really has none."], "caution": "The crystal's structure or ground state is in some doubt; see the notes after the results.", "values": {"refractive_index_at_long_wavelengths": 1.44, "electronic_permittivity": 2.08, "refractive_index_at_589_nm": 1.45, "refractive_index_at_589_nm_by_polarisation": {"across c": 1.45, "along c": 1.46}, "birefringence_at_long_wavelengths": 0.013, "birefringence_at_589_nm": 0.014, "abbe_number": 62, "onset_of_direct_absorption_at_1_per_μm_eV": 7.3, "onset_above_band_gap_eV": 2.79, "onset_of_direct_absorption_at_10_per_μm_eV": 7.67, "direct_absorption_at_589_nm_per_μm": 0, "efficiency_of_an_ideal_solar_cell_0.5_μm_thick_by_direct_absorption_percent": 0.0}, "structure": {"cell": {"a": 5.493, "c": 11.121}, "sites": [["K", "4e", 0, 0, 0.3369], ["Tc", "2a", 0, 0, 0], ["F", "4f", 0.2503, 0.2503, 0], ["F", "8j", 0.3286, 0.3286, 0.3724]], "relaxed_in": "r²SCAN", "starting_structure": "a calculated one from the Alexandria database"}, "ground_state": {"method": "r²SCAN", "program": "dft", "energy_above_hull_meV_per_atom": 32, "magnetic_order": "ferromagnetic", "kind_of_order_is_decided_in_this_method": false}, "notes_on_the_results": {"notes": ["Every transition is moved up by 1.64 eV, which makes the least direct gap 5.90 eV, as in HSE06. The band gap in HSE06 is 4.51 eV, and without a phonon or the flip of a spin nothing is absorbed between the two.", "The transition across r²SCAN's least direct gap, at R, is forbidden or nearly so: its Kane energy 2|p|²/m is under 0.01 eV. The first transition at that point whose mean Kane energy is 1 eV or more lies 1.84 eV higher.", "Direct absorption that is under 1 per μm, but can still matter in a thick piece, begins at the least direct gap of 5.90 eV.", "Some polarisation reaches 1 per μm at 7.28 eV, and at 7.71 eV all of them do, a spread of 0.42 eV. By axis, it is first reached at 7.28 eV across c and 7.71 eV along c. In between, the strongest absorption falls back to 0.25 per μm, at 7.47 eV.", "Up to 13 eV, the mean ε₂, smoothed by 0.1 eV, has 5 peaks, of which the lowest in energy and the most prominent are 3.9 at 7.9 eV, 2.7 at 9.6 eV, 5.5 at 10.3 eV and 4.1 at 11.1 eV.", "The remaining notes are on the crystal's structure and ground state.", "The crystal lies 32 meV per atom above another structure of this formula, a measured one (COD 4335230) in space group P-3m1.", "The magnetic order is undecided, since the lowest states are too close to rank with confidence.", "Without a U, the gap in r²SCAN of a compound with moments on an open d shell can be several times too narrow."]}, "run_times": {"this_property": ["HSE06 single point with band energies (18 atoms, 32 k-points, bands at 1 k-point, spin-polarised): 34 s on 16 vCPUs (Intel Xeon).", "r²SCAN single point with independent-particle optics (18 atoms, 128 k-points, 154 bands, k·p interpolation between the k-points, spin-polarised): 50 s on 16 vCPUs (Intel Xeon).", "r²SCAN single point with independent-particle optics (18 atoms, 128 k-points, 1 k-point for the optics, 46 empty bands, spin-polarised): 50 s on 16 vCPUs (Intel Xeon).", "Together these used 36 vCPU-minutes."]}}